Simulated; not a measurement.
{"formula": "TiFeRuSi", "space_group": "F-43m", "property": "orbital make-up of the electronic states", "method": {"name": "r²SCAN, with Löwdin's projections of the states", "program": "our DFT code", "known_error": "In our tests on 61 crystals, our DFT code and VASP agreed within 0.05 eV on a centre and 1 point on a share nine times in ten, but another choice of orbitals often changes a share by 10 to 60% of itself, and typically moves a centre by 0.1 eV, or by 0.3 for an early metal's d and 0.7 for a metal's p."}, "notes": ["Our DFT code projects the states on free atoms' orbitals, made orthogonal by Löwdin's method, and our own script averages over energy, so counts and shares are approximate.", "A shell's centre is the mean energy of the middle 80% of its filled states, over all its element's atoms, and its marks are the means around their 10% and 90% points. Its count includes its share of the bonds, so a formally empty shell has one too.", "Energies are from the valence-band top, and states are counted down to −12 eV, or −17 for Ti 3d and Si 3p. A shell may have gaps between its marks, so its centre is a mean and needn't be a level. Weight in a distant band can pull a mark far out, and the centre too.", "The shares of the highest filled and the lowest empty state are means over any states that are degenerate with them. Those within 0.3 eV can differ, since a flatter band nearby can outweigh that state.", "The rest of the states lies in shells that aren't named, such as most elements' outer s, or in no orbital, as between the atoms. Most metals' empty p shells aren't projected on, so their neighbours' counts and shares take in part of that weight.", "The remaining notes are on the crystal's structure and ground state.", "r²SCAN puts the magnetic metals Cr, Fe and Co too low in energy beside many of their compounds, so one that has been made can seem unstable, most of all where that element is among its competing phases.", "In an intermetallic compound, boride, carbide or silicide of a transition metal, the gap in r²SCAN can be too wide as well as too narrow."], "values": {"filled_shells": {"Ti 3d": {"electrons_per_atom": 2.9, "centre_eV": -2.84, "lower_mark_eV": -5.9, "upper_mark_eV": -1.4}, "Fe 3d": {"electrons_per_atom": 7.1, "centre_eV": -1.83, "lower_mark_eV": -4.0, "upper_mark_eV": -0.9}, "Ru 4d": {"electrons_per_atom": 7.5, "centre_eV": -3.31, "lower_mark_eV": -5.6, "upper_mark_eV": -1.3}, "Si 3p": {"electrons_per_atom": 2.9, "centre_eV": -4.63, "lower_mark_eV": -6.4, "upper_mark_eV": -1.8}}, "shares_within_0.3_eV_of_the_valence_band_top_percent": {"Fe 3d": 40, "Ti 3d": 27, "Ru 4d": 20, "Si 3p": 2, "the rest": 11}, "shares_within_0.3_eV_of_the_conduction_band_bottom_percent": {"Fe 3d": 57, "Ru 4d": 24, "Ti 3d": 15, "Si 3p": 3, "the rest": 1}, "shares_of_the_highest_filled_state_percent": {"Ti 3d": 35, "Fe 3d": 34, "Ru 4d": 18, "the rest": 13}, "shares_of_the_lowest_empty_state_percent": {"Ti 3d": 95, "the rest": 5}}, "structure": {"cell": {"a": 5.821}, "sites": [["Ti", "4a", 0, 0, 0], ["Fe", "4c", 0.25, 0.25, 0.25], ["Ru", "4d", 0.75, 0.75, 0.75], ["Si", "4b", 0.5, 0.5, 0.5]], "relaxed_in": "r²SCAN", "starting_structure": "a calculated one from the Open Quantum Materials Database"}, "ground_state": {"method": "r²SCAN", "program": "our DFT code", "energy_above_hull_meV_per_atom": 39, "magnetic_order": "none"}, "run_times": {"this_property": ["Our DFT code, r²SCAN single point with density of states (4 atoms, 9×9×9 k-mesh, 17×17×17 k-mesh for the density of states): 10 s on 4 vCPUs (AMD EPYC)."]}}